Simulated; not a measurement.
{"formula": "InGaCl4", "space_group": "Pnma", "property": "dielectric response", "method": {"name": "r²SCAN perturbation theory for the field, and r²SCAN+rVV10 finite displacements for the vibrations, at 0 K", "program": "dft", "known_error": "In our tests against measurements, in r²SCAN, electronic permittivities of main-group and closed-shell compounds were typically 4% too high (65 crystals)."}, "notes": ["The indices and the reflectance, at normal incidence, hold well below the gap and above the vibrations, and the polarisability is by Clausius and Mossotti's relation. A single permittivity is a mean over directions, and the single index and the reflectance follow from the mean electronic permittivity. The principal indices are listed lowest first, and the birefringence is their spread.", "Tensors have x along a and y in the plane of a and b, and a Born tensor is that of the atom at its site's listed position, with a row for each direction of the field. An element's sites are numbered in the structure's order.", "The listed frequencies are harmonic, at Γ and transverse, with each degenerate set given once, and a negative one is imaginary. Stability away from Γ wasn't calculated.", "The remaining notes are on the crystal's structure and ground state.", "The gap of a halide in r²SCAN+rVV10 is typically 25 to 35% too narrow, by our tests."], "caution": "Some of these results are doubtful; see the notes after them.", "structure": {"cell": {"a": 10.502, "b": 6.974, "c": 9.312}, "sites": [["In", "4c", 0.2034, 0.25, 0.2271], ["Ga", "4c", 0.066, 0.25, 0.6861], ["Cl", "4c", 0.2443, 0.25, 0.5659], ["Cl", "4c", 0.3984, 0.25, 0.9509], ["Cl", "8d", 0.0653, 0.5015, 0.826]], "relaxed_in": "r²SCAN+rVV10", "starting_structure": "a calculated one from the Materials Cloud three-dimensional crystals database, as copied in the data set Massive Atomic Diversity"}, "values": {"static_permittivity": null, "electronic_permittivity": 3.33, "ionic_permittivity": null, "refractive_index": 1.82, "principal_refractive_indices": [1.805, 1.812, 1.856], "birefringence": 0.051, "reflectance_below_the_gap": 0.085, "electronic_polarisability_Å3_per_formula_unit": 17.8, "static_permittivity_tensor": null, "electronic_permittivity_tensor": [[3.44, 0, 0], [0, 3.28, 0], [0, 0, 3.26]], "born_charges_e": [{"site": "In", "mean": 1.93, "tensor": [[2.4, 0, 0.1], [0, 1.72, 0], [-0.06, 0, 1.68]]}, {"site": "Ga", "mean": 2.66, "tensor": [[2.55, 0, 0.08], [0, 2.95, 0], [-0.12, 0, 2.47]]}, {"site": "Cl1", "mean": -1.11, "tensor": [[-1.17, 0, 0.46], [0, -0.76, 0], [0.34, 0, -1.41]]}, {"site": "Cl2", "mean": -1.05, "tensor": [[-1.36, 0, 0.56], [0, -0.7, 0], [0.58, 0, -1.1]]}, {"site": "Cl3", "mean": -1.21, "tensor": [[-1.21, -0.09, 0.04], [-0.11, -1.6, -0.39], [0.09, -0.41, -0.82]]}], "infrared_active_frequencies_cm-1": [-12, 17, 26, 42, 52, 55, 59, 60, 66, 74, 91, 115, 124, 126, 133, 149, 151, 156, 168, 342, 348, 357, 364, 375, 379, 390], "permittivity_that_each_adds": null, "other_optical_frequencies_cm-1": [-13, -10, -3, 23, 33, 33, 38, 38, 45, 45, 51, 51, 53, 55, 63, 66, 66, 69, 72, 74, 80, 84, 114, 115, 119, 119, 127, 128, 142, 147, 148, 156, 156, 175, 344, 347, 359, 363, 366, 366, 378, 379, 382], "highest_polar_longitudinal_frequency_cm-1": 396}, "ground_state": {"method": "r²SCAN+rVV10", "program": "dft", "energy_above_hull_meV_per_atom": 0, "magnetic_order": "none"}, "notes_on_the_results": {"notes": ["The static permittivity is too unsure to count as a result. A polar vibration, at 12i cm⁻¹, is too near zero to tell whether the crystal would distort, since for such a vibration a real frequency under 20 cm⁻¹ can't be told from an imaginary one. From the electrons and the real vibrations alone, the static permittivity would be 17.1 along a, 8.21 along b and 12.7 along c, with a mean of 12.7. That leaves out a polar vibration that came out imaginary or at zero, so a real crystal's value may be far higher for a field along that vibration's dipole.", "The lowest optical vibration's kinetic energy is 66% In and 33% Cl, and the highest one's 61% Cl and 39% Ga.", "By site, the lowest vibration's kinetic energy is 66% In, 18% Cl2 and 13% Cl3.", "The structure's symmetry forbids piezoelectricity."]}, "run_times": {"this_property": ["r²SCAN+rVV10 finite-difference Γ-point phonons with their ground state (24 atoms, 16 k-points): 2.4 min on 16 vCPUs (AMD EPYC).", "r²SCAN DFPT permittivity and Born charges with their ground state (24 atoms, 16 k-points, further k-points of its own for the field's response): 40 s on 16 vCPUs (AMD EPYC).", "Together these used 49 vCPU-minutes."]}}